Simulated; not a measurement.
{"series": "the step X–H → H in one of that atom's back bonds (X is the site's own atom), at the dangling bonds in a stack of HfO₂ on Si(001)", "what_changes": "the site", "about": "These values are gathered from the members' own records, and the series may have further members that aren't given here. A pair of members is compared in the methods that have both. The methods disagree on it if two put it in opposite orders, each by more than any stated margin, and it's otherwise too close to tell if one is within that margin. Signs are counted likewise. A percentage is null where the mean size is within the margin. Agreement between methods doesn't show that they're right.", "quantities": [{"quantity": "the barrier from the start, in eV", "methods_and_checks": ["Plane-wave PAW DFT, with waves that fade out about a cutoff of 510 eV and end at 561, the one k-point (¼, ¼, ¼) and 0.01 eV of Gaussian smearing. A learned potential proposed each route, and r²SCAN and HSE06 each relaxed its ends and its elastic band, unless a member's note says otherwise. The other hybrids are single points on HSE06's path, and the other functionals on r²SCAN's. Each member has its own lowest route, so the partner atoms can differ, as well as what the series changes. A route has a start and an end. Each is this route's own local minimum, with the reactants or the products side by side, and their lowest form can lie well under it. Against 10 measured activation energies of H₂'s reaction with dangling bonds and of the H's loss, with zero-point terms, HSE06 was 0.35 eV off on average (16% of their size). That missed our marks, but beat predicting no change between like cases. The others' mean misses were: HISS 0.36 eV (17%), r²SCAN 0.39 eV (18%). At the Si and Ge of a channel, its barriers counted from H₂ in the gas were on average 0.33 eV too low (21%), and its energies to free an H atom 0.48 eV too high (18%). Some of the measured barriers count from H₂ dissolved in the oxide, which could move that first error by 0.1 eV (6%) either way. Those are all in Si, SiGe, SiC or SiO₂, and no other material's, passivant's or step's energy was checked."], "members": [{"member": "a dangling bond on Si, backed by three Si, at H111, 0.6 Å into the Si from interface 1, the upper (001) face of Si under HfO₂", "HSE06": 1.5, "HISS": 1.64, "r²SCAN": 1.41, "RPBE": 1.35}, {"member": "a dangling bond on Si, backed by three Si, at H124, 0.7 Å into the Si from interface 2, the lower (001) face of Si under HfO₂", "note": "In r²SCAN the end lies under 0.03 eV below the top, and so is hardly a minimum. In r²SCAN another route's end, with the products placed otherwise, lies 0.34 eV under this one's, so the barrier from there is that much higher.", "HSE06": 1.29, "HISS": 1.43, "r²SCAN": 1.24, "RPBE": 1.15}, {"member": "a dangling bond on Si, backed by two Si and one O, at H113, 0.4 Å into the Si from interface 1, the upper (001) face of Si under HfO₂", "HSE06": 1.94, "HISS": 2.15, "r²SCAN": 1.83, "RPBE": 1.71}, {"member": "a dangling bond on Si, backed by two Si and one O, at H122, 0.6 Å into the Si from interface 2, the lower (001) face of Si under HfO₂", "note": "The two paths differ in whether O123–Hf211 changes, so some of the functionals' spread may come from that.", "HSE06": 2.09, "HISS": 2.29, "r²SCAN": 2.01, "RPBE": 1.88}], "agreement": {"margin": 0.05, "all methods": {"on_each_member's_sign": {"agree": 4, "disagree": 0}, "on_each_pair's_order": {"agree": 6, "disagree": 0}}, "HISS against HSE06": {"on_each_member's_sign": {"agree": 4, "disagree": 0}, "on_each_pair's_order": {"agree": 6, "disagree": 0}, "mean_difference": 0.172, "mean_absolute_difference_as_percent_of_the_mean_size": 10.1, "mean_absolute_difference_in_changes_between_members_as_percent_of_their_mean_size": 9.5}, "r²SCAN against HSE06": {"on_each_member's_sign": {"agree": 4, "disagree": 0}, "on_each_pair's_order": {"agree": 6, "disagree": 0}, "mean_difference": -0.0825, "mean_absolute_difference_as_percent_of_the_mean_size": 4.8, "mean_absolute_difference_in_changes_between_members_as_percent_of_their_mean_size": 6.7}, "RPBE against HSE06": {"on_each_member's_sign": {"agree": 4, "disagree": 0}, "on_each_pair's_order": {"agree": 6, "disagree": 0}, "mean_difference": -0.182, "mean_absolute_difference_as_percent_of_the_mean_size": 10.7, "mean_absolute_difference_in_changes_between_members_as_percent_of_their_mean_size": 11.6}}}, {"quantity": "the reverse barrier, in eV", "methods_and_checks": ["Plane-wave PAW DFT, with waves that fade out about a cutoff of 510 eV and end at 561, the one k-point (¼, ¼, ¼) and 0.01 eV of Gaussian smearing. A learned potential proposed each route, and r²SCAN and HSE06 each relaxed its ends and its elastic band, unless a member's note says otherwise. The other hybrids are single points on HSE06's path, and the other functionals on r²SCAN's. Each member has its own lowest route, so the partner atoms can differ, as well as what the series changes. A route has a start and an end. Each is this route's own local minimum, with the reactants or the products side by side, and their lowest form can lie well under it. Against 10 measured activation energies of H₂'s reaction with dangling bonds and of the H's loss, with zero-point terms, HSE06 was 0.35 eV off on average (16% of their size). That missed our marks, but beat predicting no change between like cases. The others' mean misses were: HISS 0.36 eV (17%), r²SCAN 0.39 eV (18%). At the Si and Ge of a channel, its barriers counted from H₂ in the gas were on average 0.33 eV too low (21%), and its energies to free an H atom 0.48 eV too high (18%). Some of the measured barriers count from H₂ dissolved in the oxide, which could move that first error by 0.1 eV (6%) either way. Those are all in Si, SiGe, SiC or SiO₂, and no other material's, passivant's or step's energy was checked."], "members": [{"member": "a dangling bond on Si, backed by three Si, at H111, 0.6 Å into the Si from interface 1, the upper (001) face of Si under HfO₂", "HSE06": 0.11, "HISS": 0.16, "r²SCAN": 0.09, "RPBE": 0.06}, {"member": "a dangling bond on Si, backed by three Si, at H124, 0.7 Å into the Si from interface 2, the lower (001) face of Si under HfO₂", "note": "In r²SCAN the end lies under 0.03 eV below the top, and so is hardly a minimum. In r²SCAN another route's end, with the products placed otherwise, lies 0.34 eV under this one's, so the barrier from there is that much higher.", "HSE06": 0.04, "HISS": 0.09, "r²SCAN": 0.03, "RPBE": 0.0}, {"member": "a dangling bond on Si, backed by two Si and one O, at H113, 0.4 Å into the Si from interface 1, the upper (001) face of Si under HfO₂", "HSE06": 0.07, "HISS": 0.12, "r²SCAN": 0.04, "RPBE": 0.03}, {"member": "a dangling bond on Si, backed by two Si and one O, at H122, 0.6 Å into the Si from interface 2, the lower (001) face of Si under HfO₂", "note": "The two paths differ in whether O123–Hf211 changes, so some of the functionals' spread may come from that.", "HSE06": 0.11, "HISS": 0.18, "r²SCAN": 0.07, "RPBE": 0.04}], "agreement": {"margin": 0.05, "all methods": {"on_each_member's_sign": {"agree": 1, "disagree": 0, "too_close_to_tell": 3}, "on_each_pair's_order": {"agree": 1, "disagree": 0, "too_close_to_tell": 5}}, "HISS against HSE06": {"on_each_member's_sign": {"agree": 3, "disagree": 0, "too_close_to_tell": 1}, "on_each_pair's_order": {"agree": 2, "disagree": 0, "too_close_to_tell": 4}, "mean_difference": 0.055, "mean_absolute_difference_as_percent_of_the_mean_size": 66.7, "mean_absolute_difference_in_changes_between_members_as_percent_of_their_mean_size": null}, "r²SCAN against HSE06": {"on_each_member's_sign": {"agree": 2, "disagree": 0, "too_close_to_tell": 2}, "on_each_pair's_order": {"agree": 1, "disagree": 0, "too_close_to_tell": 5}, "mean_difference": -0.025, "mean_absolute_difference_as_percent_of_the_mean_size": 30.3, "mean_absolute_difference_in_changes_between_members_as_percent_of_their_mean_size": null}, "RPBE against HSE06": {"on_each_member's_sign": {"agree": 1, "disagree": 0, "too_close_to_tell": 3}, "on_each_pair's_order": {"agree": 1, "disagree": 0, "too_close_to_tell": 5}, "mean_difference": -0.05, "mean_absolute_difference_as_percent_of_the_mean_size": 60.6, "mean_absolute_difference_in_changes_between_members_as_percent_of_their_mean_size": null}}}, {"quantity": "the reaction energy, in eV", "methods_and_checks": ["Plane-wave PAW DFT, with waves that fade out about a cutoff of 510 eV and end at 561, the one k-point (¼, ¼, ¼) and 0.01 eV of Gaussian smearing. A learned potential proposed each route, and r²SCAN and HSE06 each relaxed its ends and its elastic band, unless a member's note says otherwise. The other hybrids are single points on HSE06's path, and the other functionals on r²SCAN's. Each member has its own lowest route, so the partner atoms can differ, as well as what the series changes. A route has a start and an end. Each is this route's own local minimum, with the reactants or the products side by side, and their lowest form can lie well under it. Against 10 measured activation energies of H₂'s reaction with dangling bonds and of the H's loss, with zero-point terms, HSE06 was 0.35 eV off on average (16% of their size). That missed our marks, but beat predicting no change between like cases. The others' mean misses were: HISS 0.36 eV (17%), r²SCAN 0.39 eV (18%). At the Si and Ge of a channel, its barriers counted from H₂ in the gas were on average 0.33 eV too low (21%), and its energies to free an H atom 0.48 eV too high (18%). Some of the measured barriers count from H₂ dissolved in the oxide, which could move that first error by 0.1 eV (6%) either way. Those are all in Si, SiGe, SiC or SiO₂, and no other material's, passivant's or step's energy was checked."], "members": [{"member": "a dangling bond on Si, backed by three Si, at H111, 0.6 Å into the Si from interface 1, the upper (001) face of Si under HfO₂", "HSE06": 1.39, "HISS": 1.48, "r²SCAN": 1.32, "RPBE": 1.29}, {"member": "a dangling bond on Si, backed by three Si, at H124, 0.7 Å into the Si from interface 2, the lower (001) face of Si under HfO₂", "note": "In r²SCAN the end lies under 0.03 eV below the top, and so is hardly a minimum. In r²SCAN another route's end, with the products placed otherwise, lies 0.34 eV under this one's, so the barrier from there is that much higher.", "HSE06": 1.25, "HISS": 1.33, "r²SCAN": 1.21, "RPBE": 1.15}, {"member": "a dangling bond on Si, backed by two Si and one O, at H113, 0.4 Å into the Si from interface 1, the upper (001) face of Si under HfO₂", "HSE06": 1.87, "HISS": 2.03, "r²SCAN": 1.79, "RPBE": 1.68}, {"member": "a dangling bond on Si, backed by two Si and one O, at H122, 0.6 Å into the Si from interface 2, the lower (001) face of Si under HfO₂", "note": "The two paths differ in whether O123–Hf211 changes, so some of the functionals' spread may come from that.", "HSE06": 1.98, "HISS": 2.11, "r²SCAN": 1.94, "RPBE": 1.85}], "agreement": {"margin": 0.05, "all methods": {"on_each_member's_sign": {"agree": 4, "disagree": 0}, "on_each_pair's_order": {"agree": 6, "disagree": 0}}, "HISS against HSE06": {"on_each_member's_sign": {"agree": 4, "disagree": 0}, "on_each_pair's_order": {"agree": 6, "disagree": 0}, "mean_difference": 0.115, "mean_absolute_difference_as_percent_of_the_mean_size": 7.1, "mean_absolute_difference_in_changes_between_members_as_percent_of_their_mean_size": 10.5}, "r²SCAN against HSE06": {"on_each_member's_sign": {"agree": 4, "disagree": 0}, "on_each_pair's_order": {"agree": 6, "disagree": 0}, "mean_difference": -0.0575, "mean_absolute_difference_as_percent_of_the_mean_size": 3.5, "mean_absolute_difference_in_changes_between_members_as_percent_of_their_mean_size": 5.6}, "RPBE against HSE06": {"on_each_member's_sign": {"agree": 4, "disagree": 0}, "on_each_pair's_order": {"agree": 6, "disagree": 0}, "mean_difference": -0.13, "mean_absolute_difference_as_percent_of_the_mean_size": 8.0, "mean_absolute_difference_in_changes_between_members_as_percent_of_their_mean_size": 11.2}}}, {"quantity": "the top's height over the separated reactants, with the site neutral, any molecule in the gas and any carrier at the band edge of Si, in eV", "methods_and_checks": ["Plane-wave PAW DFT, with waves that fade out about a cutoff of 510 eV and end at 561, the one k-point (¼, ¼, ¼) and 0.01 eV of Gaussian smearing. A learned potential proposed each route, and r²SCAN and HSE06 each relaxed its ends and its elastic band, unless a member's note says otherwise. The other hybrids are single points on HSE06's path, and the other functionals on r²SCAN's. Each member has its own lowest route, so the partner atoms can differ, as well as what the series changes. A route has a start and an end. Each is this route's own local minimum, with the reactants or the products side by side, and their lowest form can lie well under it. Against 10 measured activation energies of H₂'s reaction with dangling bonds and of the H's loss, with zero-point terms, HSE06 was 0.35 eV off on average (16% of their size). That missed our marks, but beat predicting no change between like cases. The others' mean misses were: HISS 0.36 eV (17%), r²SCAN 0.39 eV (18%). At the Si and Ge of a channel, its barriers counted from H₂ in the gas were on average 0.33 eV too low (21%), and its energies to free an H atom 0.48 eV too high (18%). Some of the measured barriers count from H₂ dissolved in the oxide, which could move that first error by 0.1 eV (6%) either way. Those are all in Si, SiGe, SiC or SiO₂, and no other material's, passivant's or step's energy was checked."], "members": [{"member": "a dangling bond on Si, backed by three Si, at H111, 0.6 Å into the Si from interface 1, the upper (001) face of Si under HfO₂", "HSE06": 1.5, "HISS": 1.64, "r²SCAN": 1.41, "RPBE": 1.35}, {"member": "a dangling bond on Si, backed by three Si, at H124, 0.7 Å into the Si from interface 2, the lower (001) face of Si under HfO₂", "note": "In r²SCAN the end lies under 0.03 eV below the top, and so is hardly a minimum. In r²SCAN another route's end, with the products placed otherwise, lies 0.34 eV under this one's, so the barrier from there is that much higher.", "HSE06": 1.29, "HISS": 1.43, "r²SCAN": 1.24, "RPBE": 1.15}, {"member": "a dangling bond on Si, backed by two Si and one O, at H113, 0.4 Å into the Si from interface 1, the upper (001) face of Si under HfO₂", "HSE06": 1.94, "HISS": 2.15, "r²SCAN": 1.83, "RPBE": 1.71}, {"member": "a dangling bond on Si, backed by two Si and one O, at H122, 0.6 Å into the Si from interface 2, the lower (001) face of Si under HfO₂", "note": "The two paths differ in whether O123–Hf211 changes, so some of the functionals' spread may come from that.", "HSE06": 2.09, "HISS": 2.29, "r²SCAN": 2.01, "RPBE": 1.88}], "agreement": {"margin": 0.05, "all methods": {"on_each_member's_sign": {"agree": 4, "disagree": 0}, "on_each_pair's_order": {"agree": 6, "disagree": 0}}, "HISS against HSE06": {"on_each_member's_sign": {"agree": 4, "disagree": 0}, "on_each_pair's_order": {"agree": 6, "disagree": 0}, "mean_difference": 0.172, "mean_absolute_difference_as_percent_of_the_mean_size": 10.1, "mean_absolute_difference_in_changes_between_members_as_percent_of_their_mean_size": 9.5}, "r²SCAN against HSE06": {"on_each_member's_sign": {"agree": 4, "disagree": 0}, "on_each_pair's_order": {"agree": 6, "disagree": 0}, "mean_difference": -0.0825, "mean_absolute_difference_as_percent_of_the_mean_size": 4.8, "mean_absolute_difference_in_changes_between_members_as_percent_of_their_mean_size": 6.7}, "RPBE against HSE06": {"on_each_member's_sign": {"agree": 4, "disagree": 0}, "on_each_pair's_order": {"agree": 6, "disagree": 0}, "mean_difference": -0.182, "mean_absolute_difference_as_percent_of_the_mean_size": 10.7, "mean_absolute_difference_in_changes_between_members_as_percent_of_their_mean_size": 11.6}}}]}